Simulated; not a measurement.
{"formula": "Tl2TiI2Br4", "space_group": "I4/mmm", "property": "relaxed structure and formation energy", "method": {"name": "r²SCAN+rVV10", "program": "our DFT code"}, "notes": ["A learned potential took the relaxation's first steps, and DFT finished it. No distortion of lower symmetry was looked for, except any that an order of spins or orbitals brings, so the crystal may be unstable against one.", "The values with spin–orbit coupling rest on a further run, with no atom moved. All the others leave it out. In our tests on six compounds, our DFT code and VASP differed by 0.01 eV per atom on average in the coupling's effect on the formation energy.", "The hull is built from a list of measured and predicted phases of these elements, in the same method. Most of those were relaxed by a learned potential and then loosely by DFT, which in a few left the potential's cell as it was.", "In our tests the cohesive energies of 22 transition metals missed by 0.4 eV per atom on average, and a compound carries its elements' errors in proportion.", "Without spin–orbit coupling, which lowers free atoms of Tl, Pb, Bi and Po, the cohesive energy is too high.", "Our list of phases has no other structure of this formula, so none was compared.", "The gap of a halide in r²SCAN+rVV10 is typically 25 to 35% too narrow, by our tests."], "structure": {"cell": {"a": 7.241, "c": 11.098}, "sites": [["Tl", "4d", 0, 0.5, 0.25], ["Ti", "2a", 0, 0, 0], ["I", "4e", 0, 0, 0.2509], ["Br", "8h", 0.2422, 0.2422, 0]], "relaxed_in": "r²SCAN+rVV10", "before_relaxation": {"source": "a calculated one from the Alexandria database", "space_group": "I4/mmm", "cell": {"a": 7.421, "c": 11.485}, "sites": [["Tl", "4d", 0, 0.5, 0.25], ["Ti", "2a", 0, 0, 0], ["I", "4e", 0, 0, 0.246], ["Br", "8h", 0.2377, 0.2377, 0]]}}, "values": {"formation_energy_eV_per_atom": -1.066, "energy_above_hull_meV_per_atom": 13, "cohesive_energy_eV_per_atom": 3.12, "band_gap_eV": 1.19, "gap_is_direct": false, "least_direct_gap_eV": 1.34, "density_g_per_cm3": 5.88, "volume_Å3_per_atom": 32.33, "magnetic_order": "none", "formation_energy_with_spin_orbit_eV_per_atom": -1.021, "band_gap_with_spin_orbit_eV": 1.16, "least_direct_gap_with_spin_orbit_eV": 1.31, "dimensions_of_bonding": 3, "is_polar": false, "nearest_neighbours_Å": {"Ti–Br": 2.48, "Ti–I": 2.78, "Tl–I": 3.62}, "neighbours": {"Tl": "4 I at 3.62 Å [TlI₄ square]", "Ti": "4 Br at 2.48 Å and 2 I at 2.78 Å [TiBr₄I₂ octahedron]", "I": "1 Ti at 2.78 Å and 4 Tl at 3.62 Å", "Br": "1 Ti at 2.48 Å"}, "shortest_distances_of_other_pairs_Å": {"Tl–Br": 3.78}, "lowest_mixture_of_other_formulas": [{"formula": "Tl2TiBr6", "space_group": "P2_1/c", "share_of_atoms": 0.667, "formation_energy_eV_per_atom": -1.214, "structure_is_from": "Alexandria"}, {"formula": "Tl2TiI6", "space_group": "P2_1/c", "share_of_atoms": 0.333, "formation_energy_eV_per_atom": -0.81, "structure_is_from": "Alexandria"}], "energy_above_that_mixture_meV_per_atom": 13}, "notes_on_the_results": {"notes": ["Through its 4 I, Tl shares edges with 4 Tl, and corners with 4 Tl (Tl–I–Tl 180°) and 4 Ti. Through its 2 I and 4 Br, Ti shares corners with 8 Tl.", "The formation energy is relative to hcp Tl, ω-Ti (lower in r²SCAN+rVV10 than its usual form), solid I₂ and solid Br₂.", "No moments survive from a start with parallel spins.", "The band gap is indirect, from the zone-boundary point k = (0.5, 0.5, 0) to Γ. The least direct gap lies at the zone-boundary point k = (0.5, 0.5, 0). Here k is in the reciprocal axes of the conventional cell."], "on_the_method": {"known_error": "On compounds with a large volume per atom in our tests, it missed measured formation enthalpies by 0.06 eV per atom and volumes by 1.7% on average. Its competing phases and elements may have used any of our builds. Put on one zero, their energies agreed within 0.13 meV per atom in nine of ten, but about one magnetic run in fifty ended in another state."}}, "run_times": {"relaxation_and_ground_state": ["The learned potential PET-MAD, first guess at the structure, which DFT may not use (9 atoms): 12 s on 4 vCPUs (Intel Xeon).", "Our DFT code, r²SCAN+rVV10 single point, 2 runs (9 atoms): 5 s (3×3×3 k-mesh) and 13 s (32 k-points, spin-polarised) on 4 vCPUs (Intel Xeon).", "Our DFT code, r²SCAN+rVV10 relaxation (9 atoms, 32 k-points, 7 steps): 14 s on 4 vCPUs (Intel Xeon).", "Our DFT code, r²SCAN+rVV10 relaxation (9 atoms, 5×5×5 k-mesh, 2 steps): 4 s on 16 vCPUs (Intel Xeon).", "Our DFT code, r²SCAN+rVV10 single point with band energies, 2 runs (9 atoms, 32 k-points): 10 s (bands at 42 k-points) and 13 s (bands at 27 k-points) on 4 vCPUs (Intel Xeon).", "Our DFT code, r²SCAN+rVV10+SOC single point with band energies (9 atoms, 3×3×3 k-mesh, bands at 10 k-points): 5 s on 16 vCPUs (Intel Xeon).", "Together these used 6.9 vCPU-minutes."]}}